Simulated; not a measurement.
{"formula": "La6YSc", "space_group": "P4/mmm", "property": "magnetic ground state among collinear orders", "method": {"name": "r²SCAN", "program": "dft", "known_error": "On metals with no moment on V to Ni or in an f shell in our tests, it told rightly whether a magnet has a net moment or is an antiferromagnet in 4 of 7, gave moments to 7 of 18 that have no magnetic order, and made weak magnets' moments several times too large. Its competing phases and elements may have used any of our builds. Put on one zero, their energies agreed within 0.13 meV per atom in nine of ten, but about one magnetic run in fifty ended in another state."}, "notes": ["The moments are spins alone, and a site's is that within a sphere whose radius is about 0.4 of its atom's shortest bond.", "A label such as La2 counts that element's sites, in the structure's order."], "caution": "Some of these results are doubtful; see the notes after them.", "values": {"magnetic_order": "antiferromagnetic", "kind_of_order_is_decided_in_this_method": true, "net_moment_μB_per_formula_unit": 0.0, "site_moments_μB": {"La2": [0.35, -0.35], "La3": [0.1, -0.1], "Sc": [0.61, -0.61]}, "list_of_orders": [{"order": "the ground state's order (spins opposed in none of the Sc–Sc pairs at 5.18 Å and all of the La2–La2 pairs at 10.41 Å)", "energy_meV_per_magnetic_atom": -32}, {"order": "spins opposed in all of the Sc–Sc pairs at 5.18 Å (no moment on La)", "energy_meV_per_magnetic_atom": -12.7}, {"order": "no moments", "energy_meV_per_magnetic_atom": 0}]}, "structure": {"cell": {"a": 5.222, "c": 10.378}, "sites": [["La", "1a", 0, 0, 0], ["La", "1b", 0, 0, 0.5], ["La", "4i", 0, 0.5, 0.253], ["Y", "1c", 0.5, 0.5, 0], ["Sc", "1d", 0.5, 0.5, 0.5]], "relaxed_in": "r²SCAN", "starting_structure": "a calculated one from the Alexandria database"}, "ground_state": {"method": "r²SCAN", "program": "dft", "energy_above_hull_meV_per_atom": 31}, "notes_on_the_results": {"notes": ["By their coarse meshes of k-points, the list's energies can be several meV off.", "Spins are parallel out to 8.26 Å, and opposed in all of the La2–La2 pairs at 10.38 Å and in all of the Sc–Sc pairs at 10.38 Å. The spins form alternating (001) layers, 10.4 Å apart. Only some starts reach its moments, and DFT often gives such a metal moments that the real one lacks, so this one's may not be real.", "This is the lowest state found from nine collinear starts. The list's distances and energies, per magnetic atom, are from rougher runs with fewer k-points, on the structure relaxed from parallel spins. With the two compared states relaxed and with the full k-points, this state lies 28 meV per magnetic atom below the state without moments. The atoms that count as magnetic here are 1/6 of the La and all of the Sc."]}}